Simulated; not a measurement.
{"formula": "K2TlVO4", "space_group": "Pmmn", "property": "orbital make-up of the electronic states", "method": {"name": "r²SCAN, with Löwdin's projections of the states", "program": "our DFT code", "known_error": "In our tests on 61 crystals, our DFT code and VASP agreed within 0.05 eV on a centre and 1 point on a share nine times in ten, but another choice of orbitals often changes a share by 10 to 60% of itself, and typically moves a centre by 0.1 eV, or by 0.3 for an early metal's d and 0.7 for a metal's p."}, "notes": ["Our DFT code projects the states on free atoms' orbitals, made orthogonal by Löwdin's method, and our own script averages over energy, so counts and shares are approximate.", "A shell's centre is the mean energy of the middle 80% of its filled states, over all its element's atoms, and its marks are the means around their 10% and 90% points. Its count includes its share of the bonds, so a formally empty shell has one too.", "What a shell has below the lowest energy that is counted, as in the 2s bands of N, O and F, is left out, so its count can be short.", "Energies are from the valence-band top, and states are counted down to −12 eV, or −17 for K 3p and Tl 6s. A shell may have gaps between its marks, so its centre is a mean and needn't be a level. Weight in a distant band can pull a mark far out, and the centre too.", "The shares of the highest filled and the lowest empty state are means over any states that are degenerate with them. Those within 0.3 eV can differ, since a flatter band nearby can outweigh that state.", "The rest of the states lies in shells that aren't named, such as most elements' outer s, or in no orbital, as between the atoms. Most metals' empty p shells aren't projected on, so their neighbours' counts and shares take in part of that weight.", "These states are calculated without spin–orbit coupling, which would split Tl 6p.", "The remaining notes are on the crystal's structure and ground state.", "In a chromate or an alkali metal's vanadate, the gap in r²SCAN can be too wide, as four were by 15 to 23% in our tests.", "With spin–orbit coupling a gap in r²SCAN is usually too narrow, so it needn't be nearer the real one than the gap without."], "values": {"filled_shells": {"K 3p": {"electrons_per_atom": 6.0, "centre_eV": -11.96, "lower_mark_eV": -12.1, "upper_mark_eV": -11.9}, "Tl 6s": {"electrons_per_atom": 1.7, "centre_eV": -3.01, "lower_mark_eV": -4.8, "upper_mark_eV": -0.1}, "Tl 6p": {"electrons_per_atom": 0.7, "centre_eV": -2.1, "lower_mark_eV": -3.9, "upper_mark_eV": -0.4}, "V 3d": {"electrons_per_atom": 3.0, "centre_eV": -2.82, "lower_mark_eV": -3.5, "upper_mark_eV": -2.1}, "O 2p": {"electrons_per_atom": 4.9, "centre_eV": -1.77, "lower_mark_eV": -3.3, "upper_mark_eV": -0.5}}, "shares_within_0.3_eV_of_the_valence_band_top_percent": {"O 2p": 65, "Tl 6s": 22, "Tl 6p": 4, "V 3d": 4, "the rest": 5}, "shares_within_0.3_eV_of_the_conduction_band_bottom_percent": {"V 3d": 48, "Tl 6p": 30, "O 2p": 11, "the rest": 10}, "shares_of_the_highest_filled_state_percent": {"O 2p": 55, "Tl 6s": 34, "Tl 6p": 4, "V 3d": 2, "the rest": 5}, "shares_of_the_lowest_empty_state_percent": {"V 3d": 44, "Tl 6p": 35, "O 2p": 7, "the rest": 14}}, "structure": {"origin_choice": 2, "cell": {"a": 5.812, "b": 8.42, "c": 6.011}, "sites": [["K", "4e", 0.25, 0.0115, 0.2307], ["Tl", "2a", 0.25, 0.25, 0.7012], ["V", "2b", 0.25, 0.75, 0.8154], ["O", "4e", 0.25, 0.581, 0.6602], ["O", "4f", 0.5105, 0.25, 0.014]], "relaxed_in": "r²SCAN", "starting_structure": "a calculated one from the Alexandria database"}, "ground_state": {"method": "r²SCAN", "program": "our DFT code", "energy_above_hull_meV_per_atom": 0, "magnetic_order": "none"}, "notes_on_the_results": {"notes": ["The highest energy at which K 3p holds most of the states is −11.87 eV, and the next band begins 2.25 eV above that.", "The remaining notes are on the crystal's structure and ground state.", "The crystal's relaxation began in space group Pmn2_1 with 16 atoms in the primitive cell, and ended within 0.03 Å of the higher symmetry of space group Pmmn."]}, "run_times": {"this_property": ["Our DFT code, r²SCAN single point with density of states (16 atoms, 60 k-points, 630-point k-mesh for the density of states): 20 s on 16 vCPUs (Intel Xeon)."]}}